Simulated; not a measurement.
{"formula": "Li2Fe3SnO8", "space_group": "Cc", "property": "lattice thermal conductivity", "of": {"temperature_K": 300}, "method": {"name": "the phonons' Boltzmann equation with three-phonon, four-phonon and isotope scattering but none by spins, and wave-like tunnelling between branches, on forces from r²SCAN+U", "program": "The DFT code, phono3py 4.13 and FourPhonon 1.3, with our own scripts for the force constants", "known_error": "Our test against measurement left out runs that failed such a check."}, "notes": ["The crystal is taken as perfectly ordered, and any mixing of its elements on one kind of site, as in a solid solution, would usually lower the conductivity, and greatly if their masses differ widely.", "The forces are those of the ferrimagnetic state that was calculated, at 0 K. Heat that the spins carry is left out, and so is their scattering of phonons. That scattering would lower the lattice's part, above all where the spins are disordered. In our test at 300 K, MnF₂, MnO and MnTe, and NiO and Fe₂O₃ with a U, came out at 0.7 to 1.4 times their measured conductivities, but Cr₂O₃ at 3.4 times.", "An element's sites are numbered in the order in which the structure lists them.", "Wavevectors q are in the reciprocal axes of the conventional cell.", "The values leave out spin–orbit coupling.", "The remaining notes are on the crystal's structure and ground state.", "In our tests on oxides, the gap in r²SCAN with a U missed measured ones by 0.5 eV on average, and was about as often too wide as too narrow.", "r²SCAN+U can choose the wrong magnetic order, or give one to a crystal that really has none."], "caution": "Some of these results are doubtful; see the notes after them.", "values": {"conductivity_W_per_m_K": null}, "structure": {"cell": {"a": 5.966, "b": 10.189, "c": 9.651, "beta": 91.05}, "sites": [["Li", "4a", 0, 0.0032, 0], ["Li", "4a", 0.0012, 0.3344, 0.5982], ["Fe", "4a", 0.0046, 0.1691, 0.2811], ["Fe", "4a", 0.2471, 0.4163, 0.2775], ["Fe", "4a", 0.256, 0.0855, 0.7776], ["Sn", "4a", 0.0069, 0.3308, 0.0029], ["O", "4a", 0.0048, 0.3231, 0.3851], ["O", "4a", 0.0061, 0.1614, 0.8915], ["O", "4a", 0.2325, 0.2589, 0.1524], ["O", "4a", 0.2368, 0.0846, 0.3952], ["O", "4a", 0.2546, 0.4221, 0.8967], ["O", "4a", 0.2869, 0.2493, 0.6571], ["O", "4a", 0.4935, 0.0185, 0.6513], ["O", "4a", 0.4998, 0.4906, 0.6871]], "relaxed_in": "r²SCAN+U (U = 2.5 eV on Fe)", "starting_structure": "a calculated one from the Materials Project"}, "ground_state": {"method": "r²SCAN+U", "program": "dft", "energy_above_hull_meV_per_atom": 44, "magnetic_order": "ferrimagnetic", "kind_of_order_is_decided_in_this_method": false}, "notes_on_the_results": {"notes": ["The conductivity isn't settled, since the fitted force constants miss the cubic forces by 27.2%, where the limit is 25%. That is a failure of the fit, which in a magnet or a metal can come of the electrons changing their state as the atoms move.", "The solution itself came to 6.61 W/(m K), as a mean over directions. That and the figures below may be far off, and count as no values. The force constants were fitted to the forces in 142 randomly displaced supercells, without the long-range forces of Born charges, for which the crystal's gap in r²SCAN+U is too narrow.", "By direction, the solution came to 6.53 W/(m K) along a, 5.83 along b and 7.48 along c.", "The heat capacity is 2.99 MJ/(m³ K). In displacements as large as classical thermal motion's, the cubic forces are 18% of the harmonic ones. The strongest bonds set that figure, which says little of a loosely held atom. Over all the modes, most of which carry little heat, the phonons' widths are on average 2.1% of their frequencies. Four-phonon collisions make 3% of the scattering of those that carry the heat.", "Half of the heat is carried by phonons below 69 cm⁻¹, and nine tenths below 117, in a spectrum that reaches 715. Half is carried by free paths of over 56 nm, in modes that hold 0.49% of the heat capacity. Half is carried by phonons that are faster than 3.5 km/s, and half by those that live longer than 13 ps. These medians follow whichever modes still carry the heat, so more scattering can raise them.", "By frequency, 12% of the heat is carried below 40 cm⁻¹, and from there, in steps of 20 cm⁻¹, the shares are 33, 20, 17, 8, 2, 1 and 2%, with 4% above 180. By branch, counted from the lowest at each wavevector, the first 6 carry 25, 31, 24, 6, 5 and 1%, and the other 78 together 8%.", "These are the 8 modes with the largest shares of the heat on this mesh of 210 wavevectors, each with its number of equivalent wavevectors, its frequency, speed and lifetime, and their joint share: branch 3 at q = (0, 0, 1/5), ×2, 49 cm⁻¹, 7.0 km/s, 36 ps, 5.2%; branch 3 at q = (1/7, 0, 0), ×2, 56 cm⁻¹, 6.7 km/s, 28 ps, 4.7%; branch 2 at q = (0, 1/3, 1/5), ×4, 50 cm⁻¹, 3.9 km/s, 30 ps, 3.6%; branch 1 at q = (0, 0, 1/5), ×2, 24 cm⁻¹, 3.4 km/s, 94 ps, 3.2%; branch 3 at q = (0, 1/3, 0), ×2, 77 cm⁻¹, 6.6 km/s, 12 ps, 2.8%; branch 2 at q = (1/7, 0, −1/5), ×2, 41 cm⁻¹, 3.8 km/s, 56 ps, 2.6%; branch 3 at q = (0, 1/3, 1/5), ×4, 86 cm⁻¹, 6.1 km/s, 8.2 ps, 2.5%; branch 2 at q = (1/7, 1/3, 0), ×4, 52 cm⁻¹, 3.8 km/s, 20 ps, 2.3%. The modes nearest Γ also stand for the longer waves that the mesh misses, so their shares, and those of the lowest frequencies, depend on the mesh.", "It would be 3% higher without four-phonon scattering, 1% higher with one isotope of each element, and the same by relaxation times, which treat every collision as resisting the flow. Tunnelling between modes gives 8% of it, or 0.55 W/(m K), which is left out of the shares of the heat above. Our own correction for the longest sound waves, which phono3py's mesh samples poorly, gives 17% of the conductivity. In grains of 100 nm, whose walls scatter every phonon, it is 4.19 W/(m K), or 63% as much. That includes 0.55 W/(m K) of tunnelling, which was calculated again with the walls' scattering added to the modes' widths. Of the heat in those grains, tunnelling aside, half is carried below 80 cm⁻¹ and nine tenths below 159, and the lowest three branches carry 70%. With tunnelling, the conductivity within such a grain is 4.19 W/(m K) along a, 4.02 along b and 4.36 along c. Tunnelling isn't calculated again for the mean values without four-phonon scattering and with one isotope of each element, but is held at 0.55 W/(m K).", "By the fitted force constants, the lowest optical mode at Γ is 96 cm⁻¹, moving the atoms mostly along a, with 49% of its kinetic energy on Fe (19% on Fe3 and 19% on Fe2), 26% on Sn and 23% on O; and the lowest mode of the waves that double the cell, at q = (0, 0, 1/2), is 58 cm⁻¹, moving the atoms mostly along a, with 41% of its kinetic energy on Fe (16% on Fe3 and 13% on Fe2), 28% on Sn and 28% on O. A mode can be low because its atoms are heavy, so these shares needn't show which atom is held most loosely.", "A separate calculation of its harmonic spectrum, by frozen waves, found no imaginary mode at its own wavevectors.", "The remaining notes are on the crystal's structure and ground state.", "The crystal's relaxation began in space group P6_3mc with 28 atoms in the primitive cell, and didn't keep that symmetry.", "Learned potentials relaxed some other structures of this formula and put them higher, and DFT didn't calculate them, so one may still be lower.", "The magnetic order is undecided, since the runs disagree on how the lowest states rank.", "Against the structure on which the magnetic orders were first compared, the lowest one's relaxation strains the crystal by up to 1.3% and shifts atoms by up to 0.11 Å."]}, "run_times": {"this_property": ["Drawing of randomly displaced supercells: 5 s on 4 vCPUs (AMD EPYC).", "r²SCAN+U single point, 146 runs (spin-polarised): from 90 s (84 atoms, 24 k-points) to 26 min (140 atoms, 18 k-points) on 16 vCPUs (Intel Xeon), summing to 14 h.", "phono3py and FourPhonon, phonon Boltzmann transport with three-phonon scattering and randomly sampled four-phonon processes, after a fit of force constants to given forces (28 atoms, 210 three-phonon q-points): 20 min on 32 vCPUs (AMD EPYC).", "Together these used 235 vCPU-hours."]}}